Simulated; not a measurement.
{"formula": "CsIn3", "space_group": "I-4m2", "property": "lattice thermal conductivity", "of": {"temperature_K": 300}, "method": {"name": "the phonons' Boltzmann equation with three-phonon, four-phonon and isotope scattering, and wave-like tunnelling between branches, on forces from r²SCAN", "program": "The DFT code, phono3py 4.13 and FourPhonon 1.3, with our own scripts for the force constants", "known_error": "In our test of r²SCAN near 300 K on 7 crystals with such strongly damped phonons, it was typically a factor of 1.4 from the measured value, and mostly too low."}, "notes": ["The conductivity is a mean over directions, for the perfect lattice as it is at 0 K, whether or not that survives to this temperature.", "The force constants were fitted to the forces in 118 randomly displaced supercells, with Born charges found by perturbation theory with r²SCAN.", "The strongest bonds set the cubic forces' share, which says little of a loosely held atom.", "The carriers' medians are weighted by the heat that each mode carries, and that of the free path needn't be the product of the other two. These medians follow whichever modes still carry the heat, so more scattering can raise them.", "Branches are counted from the lowest at each wavevector.", "The phonons' mesh has 810 wavevectors, and a listed mode's share of the heat is that of all its equivalent wavevectors together. The modes nearest Γ also stand for the longer waves that the mesh misses, so their shares, and those of the lowest frequencies, depend on the mesh.", "Tunnelling between branches is in the conductivity, and is left out of the shares of the heat and of the medians.", "An element's sites are numbered in the order in which the structure lists them.", "Wavevectors q are in the reciprocal axes of the conventional cell."], "caution": "Some of these results are doubtful; see the notes after them.", "structure": {"cell": {"a": 7.128, "c": 16.921}, "sites": [["Cs", "2a", 0, 0, 0], ["Cs", "4f", 0, 0.5, 0.1271], ["In", "2b", 0, 0, 0.5], ["In", "8i", 0.2068, 0, 0.221], ["In", "8i", 0.3035, 0, 0.3911]], "relaxed_in": "r²SCAN", "starting_structure": "a measured one from the Crystallography Open Database"}, "values": {"conductivity_W_per_m_K": 0.54, "conductivity_by_axis_W_per_m_K": {"a": 0.54, "b": 0.54, "c": 0.56}, "isotopically_pure_conductivity_W_per_m_K": 0.54, "conductivity_in_100_nm_grains_W_per_m_K": 0.44, "conductivity_by_axis_within_one_100_nm_grain_W_per_m_K": {"a": 0.44, "b": 0.44, "c": 0.43}, "frequency_below_which_heat_is_carried_in_100_nm_grains_cm-1": {"50%": 24, "90%": 72}, "percent_of_heat_by_the_lowest_three_branches_in_100_nm_grains": 71, "lattice_thermal_diffusivity_mm2_per_s": 0.48, "isochoric_heat_capacity_MJ_per_m3_K": 1.14, "heat_carriers": {"median_free_path_nm": 20, "median_speed_km_per_s": 1.4, "median_lifetime_ps": 12, "percent_of_heat_capacity_that_carries_half_the_heat": 0.52}, "frequency_below_which_heat_is_carried_cm-1": {"50%": 20, "90%": 59}, "percent_of_heat_by_frequency_cm-1": {"0 to 10": 12, "10 to 20": 37, "20 to 30": 25, "30 to 40": 9, "40 to 50": 6, "50 to 60": 2, "60 to 70": 2, "70 to 80": 1, "80 to 90": 1, "90 to 100": 1, "over 100": 4}, "percent_of_heat_by_branch": {"1": 25, "2": 26, "3": 27, "4": 1, "5": 2, "6": 1, "7 to 36": 18}, "modes_that_carry_the_most_heat": [{"branch": 3, "at": "q = (1/9, 0, 1/5)", "equivalent_wavevectors": 8, "frequency_cm-1": 19, "speed_km_per_s": 2.8, "lifetime_ps": 19, "percent_of_heat": 5.2}, {"branch": 3, "at": "q = (1/9, 0, 0)", "equivalent_wavevectors": 4, "frequency_cm-1": 16, "speed_km_per_s": 2.9, "lifetime_ps": 26, "percent_of_heat": 4.7}, {"branch": 3, "at": "q = (0, 0, 1/5)", "equivalent_wavevectors": 2, "frequency_cm-1": 12, "speed_km_per_s": 3.1, "lifetime_ps": 54, "percent_of_heat": 3.8}, {"branch": 2, "at": "q = (1/9, 0, 0)", "equivalent_wavevectors": 4, "frequency_cm-1": 9, "speed_km_per_s": 1.7, "lifetime_ps": 55, "percent_of_heat": 3.5}, {"branch": 3, "at": "q = (1/9, 1/9, 1/5)", "equivalent_wavevectors": 8, "frequency_cm-1": 23, "speed_km_per_s": 2.6, "lifetime_ps": 15, "percent_of_heat": 3.1}, {"branch": 2, "at": "q = (1/9, 0, 1/5)", "equivalent_wavevectors": 8, "frequency_cm-1": 12, "speed_km_per_s": 1.7, "lifetime_ps": 31, "percent_of_heat": 3.1}, {"branch": 1, "at": "q = (1/9, 0, 1/5)", "equivalent_wavevectors": 8, "frequency_cm-1": 9, "speed_km_per_s": 1.4, "lifetime_ps": 38, "percent_of_heat": 2.7}, {"branch": 3, "at": "q = (1/9, 0, 2/5)", "equivalent_wavevectors": 8, "frequency_cm-1": 27, "speed_km_per_s": 2.6, "lifetime_ps": 12, "percent_of_heat": 2.2}], "heat_capacity_weighted_anharmonic_linewidth_percent_of_frequency": 4.3, "cubic_forces_at_classical_thermal_displacements_percent_of_harmonic": 23, "four_phonon_percent_of_heat_carrying_phonons_scattering": 12, "tunnelling_percent_of_conductivity": 19}, "ground_state": {"method": "r²SCAN", "program": "dft", "energy_above_hull_meV_per_atom": 0, "magnetic_order": "none"}, "notes_on_the_results": {"notes": ["The conductivity would be 13% higher without four-phonon scattering, and unchanged in the relaxation-time approximation.", "Our own correction for the longest sound waves, which phono3py's mesh samples poorly, gives 12% of the conductivity.", "The grains' walls are taken to scatter every phonon. The conductivity in grains includes 0.10 W/(m K) of tunnelling, which was calculated again with the walls' scattering added to the modes' widths. The values by axis within one grain include tunnelling.", "Tunnelling isn't calculated again for the mean values without four-phonon scattering and with one isotope of each element, but is held at 0.10 W/(m K).", "By the fitted force constants, the lowest optical mode at Γ is 33 cm⁻¹, moving the atoms mostly perpendicular to c, with 68% of its kinetic energy on Cs (38% on Cs2 and 30% on Cs1) and 32% on In (16% on In3 and 13% on In2); and the lowest mode of the waves that double the cell, at the zone-boundary point q = (0, 0, 1), is 25 cm⁻¹, moving the atoms mostly perpendicular to c, with 78% of its kinetic energy on In (44% on In2 and 25% on In3) and 22% on Cs (19% on Cs2). Under 40 cm⁻¹ the fit can be off by tens of cm⁻¹, and can hide a weak instability. A mode can be low because its atoms are heavy, so these shares needn't show which atom is held most loosely.", "At 300 K its phonons are strongly damped. Heat then also shifts their frequencies, which is left out, and can change the value by a third or more.", "A separate calculation of its harmonic spectrum, by frozen waves, found no imaginary mode at its own wavevectors.", "The remaining notes are on the crystal's structure and ground state.", "In r²SCAN, a gap as narrow as this crystal's is often half the real one, or less."]}, "run_times": {"this_property": ["Drawing of randomly displaced supercells: 1 s on 4 vCPUs (AMD EPYC).", "r²SCAN single point, 122 runs: from 12 s (36 atoms, 18 k-points) to 72 s (60 atoms, 20 k-points) on 16 vCPUs (AMD EPYC), summing to 68 min.", "r²SCAN DFPT permittivity and Born charges with their ground state (12 atoms, 147 k-points, 1,176-point k-mesh for the density and further k-points of its own for the field's response): 8.1 min on 16 vCPUs (AMD EPYC).", "phono3py and FourPhonon, phonon Boltzmann transport with three-phonon scattering and randomly sampled four-phonon processes, after a fit of force constants to given forces (12 atoms, 810 three-phonon q-points): 7.2 min on 16 vCPUs (AMD EPYC).", "Together these used 22 vCPU-hours."]}}